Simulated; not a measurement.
{"formula": "Ca2SiO4", "space_group": "P2_1/c", "property": "large polarons", "method": {"name": "r²SCAN, by Fröhlich's model and Feynman's solution of it, from the band masses, the Born charges and the vibrations at Γ", "program": "dft", "known_error": "In our tests on six simple semiconductors and halides, the electrons' coupling lay within 20% of the value that follows from measurements in five (listed by Devreese, arXiv:cond-mat/0004497) and was half of it in CuCl (whose measured phonon we took from memory), and holes, edges of d or f bands and compounds of Pb, Bi or Po weren't tested."}, "notes": ["Masses are in electron masses, at the polar phonons' energy from each band edge, and α is the Fröhlich coupling. The model leaves out short-range forces, which can trap a carrier whatever its α.", "The remaining notes are on the crystal's structure and ground state.", "A real form can lie above another if it is made at high pressure or temperature. DFT can also misrank two forms, as r²SCAN puts rutile above anatase, and hcp Co above bcc.", "The gap in r²SCAN is typically 20 to 30% too narrow, by our tests."], "values": {"electron_frohlich_coupling": 2.62, "electron_polaron_binding_meV": 170, "electron_polaron_mass_m_e": 0.88, "hole_frohlich_coupling": null, "hole_polaron_binding_meV": null, "hole_polaron_mass_m_e": null, "mean_longitudinal_polar_phonon_meV": 63}, "structure": {"cell": {"a": 5.505, "b": 6.738, "c": 10.385, "beta": 117.02}, "sites": [["Ca", "4e", 0.0171, 0.0024, 0.2986], ["Ca", "4e", 0.2951, 0.6562, 0.5687], ["Si", "4e", 0.3495, 0.2184, 0.5818], ["O", "4e", 0.1499, 0.1679, 0.1375], ["O", "4e", 0.2752, 0.1705, 0.9271], ["O", "4e", 0.2755, 0.5138, 0.0584], ["O", "4e", 0.3286, 0.7501, 0.3066]], "relaxed_in": "r²SCAN", "starting_structure": "a measured one from the Crystallography Open Database"}, "ground_state": {"method": "r²SCAN", "program": "dft", "energy_above_hull_meV_per_atom": 14, "magnetic_order": "none"}, "notes_on_the_results": {"notes": ["ε∞ is 3.10 and ε₀ is 12.0, and 1/ε∞ − 1/ε₀, as a mean over directions, is 0.239. The longitudinal polar modes that screen most lie between 45 and 127 meV.", "Electrons, at Γ: the conductivity mass is 0.52, and α uses ⟨√m⟩² = 0.52. Summed over the polar modes, α is 2.62, and with a mean phonon of 63 meV the length √(ħ/2mω) is 10.8 Å. The polaron is bound by 170 meV, and its mass is 0.88.", "Holes, at Γ: their bands are flat in some direction, so they have no mass, and the model doesn't apply.", "The remaining notes are on the crystal's structure and ground state.", "The crystal lies 14 meV per atom above another structure of this formula, a measured one (COD 9014595) in space group Pnma."]}, "run_times": {"this_property": ["r²SCAN DFPT Γ-point phonons, permittivity and Born charges with their ground state (28 atoms, 30 k-points): 6.4 min on 16 vCPUs (AMD EPYC).", "r²SCAN single point with band energies (28 atoms, 30 k-points, bands at 105 k-points): 24 s on 16 vCPUs (Intel Xeon).", "r²SCAN single point with band energies, 3 runs (28 atoms, 30 k-points, bands at 5 k-points): 10 to 11 s each on 4 vCPUs (AMD EPYC), summing to 32 s.", "Together these used 1.8 vCPU-hours."]}}